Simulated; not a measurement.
{"formula": "SrSiF6", "space_group": "R-3m", "property": "effective masses", "method": {"name": "r²SCAN without spin–orbit coupling or phonons, as the bare bands' conductivity masses, averaged over each edge's carriers at 300 K", "program": "The DFT code and BoltzTraP2 26.3.1", "known_error": "In our tests against HSE06 with spin–orbit coupling, r²SCAN's mean masses were 8% off for the electrons of 12 semiconductors and 13% off for the holes of nine, which were mostly too light."}, "notes": ["A carrier's mass is the harmonic mean over directions.", "The distance to the next band is the least at one k-point, among the states within 0.1 eV of the edge.", "The remaining notes are on the crystal's structure and ground state.", "The gap of a halide in r²SCAN is typically 25 to 35% too narrow, by our tests."], "caution": "The crystal's structure or ground state is in some doubt; see the notes after the results.", "structure": {"cell": {"a": 6.968, "c": 6.643}, "sites": [["Sr", "3a", 0, 0, 0], ["Si", "3b", 0, 0, 0.5], ["F", "18h", 0.1129, 0.8871, 0.651]], "relaxed_in": "r²SCAN", "starting_structure": "a calculated one, made by putting other elements into a structure from the Materials Project or the Crystallography Open Database and relaxing it with the learned potential PET-OMat"}, "values": {"electron_mass_mₑ": 0.52, "electron_masses_by_direction_mₑ": {"in the ab plane": 0.52, "along c": 0.52}, "electron_density_of_states_mass_mₑ": 0.51, "effective_density_of_conduction_states_at_300_K_per_cm3": 9.2e+18, "conduction_bottom_at": "Γ", "distance_to_the_next_conduction_band_eV": 2.19, "hole_mass_mₑ": 3.0, "hole_masses_by_direction_mₑ": {"in the ab plane": 2.2, "along c": 7.9}, "hole_density_of_states_mass_mₑ": 3.3, "effective_density_of_valence_states_at_300_K_per_cm3": 1.5e+20, "valence_top_at": "Γ", "distance_to_the_next_valence_band_eV": 0.63}, "ground_state": {"method": "r²SCAN", "program": "dft", "energy_above_hull_meV_per_atom": 0, "magnetic_order": "none"}, "notes_on_the_results": {"notes": ["The remaining notes are on the crystal's structure and ground state.", "Learned potentials relaxed some other structures of this formula and put them higher, and DFT didn't calculate them, so one may still be lower."]}, "run_times": {"this_property": ["r²SCAN single point with band energies, 3 runs (8 atoms, 5×5×5 k-mesh): from 6 s (bands at 72 k-points) to 9 s (bands at 64 k-points) on 4 vCPUs, summing to 24 s.", "r²SCAN single point with band energies, 2 runs (8 atoms, 5×5×5 k-mesh, bands at 320 k-points): 4 to 5 s each on 16 vCPUs (AMD EPYC).", "BoltzTraP2, band interpolation and Boltzmann transport (8 atoms, 2 bands, 251 irreducible k-points): 5 s on 4 vCPUs (AMD EPYC).", "Together these used 4.3 vCPU-minutes."]}}